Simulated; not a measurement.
{"formula": "BaYMgNbO6", "space_group": "P1", "property": "orbital make-up of the electronic states", "method": {"name": "r²SCAN, with Löwdin's projections of the states", "program": "our DFT code", "known_error": "In our tests on 61 crystals, our DFT code and VASP agreed within 0.05 eV on a centre and 1 point on a share nine times in ten, but another choice of orbitals often changes a share by 10 to 60% of itself, and typically moves a centre by 0.1 eV, or by 0.3 for an early metal's d and 0.7 for a metal's p."}, "notes": ["Our DFT code projects the states on free atoms' orbitals, made orthogonal by Löwdin's method, and our own script averages over energy, so counts and shares are approximate.", "A shell's centre is the mean energy of the middle 80% of its filled states, over all its element's atoms, and its marks are the means around their 10% and 90% points. Its count includes its share of the bonds, so a formally empty shell has one too.", "What a shell has below the lowest energy that is counted, as in the 2s bands of N, O and F, is left out, so its count can be short.", "Energies are from the valence-band top, and states are counted down to −12 eV, or −17 for Ba 5p. A shell may have gaps between its marks, so its centre is a mean and needn't be a level. Weight in a distant band can pull a mark far out, and the centre too.", "The shares of the highest filled and the lowest empty state are means over any states that are degenerate with them. Those within 0.3 eV can differ, since a flatter band nearby can outweigh that state.", "The rest of the states lies in shells that aren't named, such as most elements' outer s, or in no orbital, as between the atoms. Most metals' empty p shells aren't projected on, so their neighbours' counts and shares take in part of that weight.", "The empty d shell of Ba is projected on for the shares, and not for the counts.", "The d shells of Ba and Y are wide enough to take in part of the neighbours' states, so their weight in the filled states can be too high.", "These states are calculated without spin–orbit coupling, which would split Ba 5p.", "The remaining notes are on the crystal's structure and ground state.", "In a wide-gap oxide of Ti, V, Nb, Ta, Mo or W, the gap in r²SCAN is typically 0 to 15% below the measured edge of absorption, by our tests."], "structure": {"cell": {"a": 5.632, "b": 5.629, "c": 5.639, "alpha": 90.72, "beta": 118.94, "gamma": 119.8}, "sites": [["Ba", "1a", 0, 0, 0], ["Y", "1a", 0.003, 0.5294, 0.4745], ["Mg", "1a", 0.5039, 0.2551, 0.7528], ["Nb", "1a", 0.5042, 0.7502, 0.2547], ["O", "1a", 0.0132, 0.5259, 0.0676], ["O", "1a", 0.4436, 0.901, 0.9331], ["O", "1a", 0.4495, 0.5404, 0.5339], ["O", "1a", 0.5078, 0.4574, 0.0699], ["O", "1a", 0.6213, 0.1138, 0.4898], ["O", "1a", 0.9969, 0.9389, 0.4874]], "relaxed_in": "r²SCAN", "starting_structure": "a calculated one from the Alexandria database"}, "values": {"filled_shells": {"Ba 5p": {"electrons_per_atom": 5.9, "centre_eV": -9.84, "lower_mark_eV": -10.1, "upper_mark_eV": -7.5}, "Y 4d": {"electrons_per_atom": 1.2, "centre_eV": -2.36, "lower_mark_eV": -4.0, "upper_mark_eV": -0.8}, "Nb 4d": {"electrons_per_atom": 2.6, "centre_eV": -3.34, "lower_mark_eV": -4.3, "upper_mark_eV": -1.9}, "O 2p": {"electrons_per_atom": 5.1, "centre_eV": -1.8, "lower_mark_eV": -3.8, "upper_mark_eV": -0.4}}, "shares_within_0.3_eV_of_the_valence_band_top_percent": {"O 2p": 93, "Ba 5d": 2, "Y 4d": 1, "Nb 4d": 1, "the rest": 3}, "shares_within_0.3_eV_of_the_conduction_band_bottom_percent": {"Nb 4d": 65, "O 2p": 17, "Y 4d": 10, "Ba 5d": 2, "the rest": 5}, "shares_of_the_highest_filled_state_percent": {"O 2p": 95, "Ba 5d": 1, "the rest": 3}, "shares_of_the_lowest_empty_state_percent": {"Nb 4d": 60, "Y 4d": 16, "O 2p": 15, "Ba 5d": 1, "the rest": 8}}, "ground_state": {"method": "r²SCAN", "program": "our DFT code", "energy_above_hull_meV_per_atom": 87, "magnetic_order": "none"}, "notes_on_the_results": {"notes": ["The highest energy at which Ba 5p holds most of the states is −9.50 eV, and the next band begins 4.75 eV above that."]}, "run_times": {"this_property": ["Our DFT code, r²SCAN single point with density of states, 2 runs (10 atoms, 6×6×6 k-mesh, 2,016-point k-mesh for the density of states): 54 to 60 s each on 16 vCPUs (AMD EPYC).", "Of these, the runs added for the analysis of the shells (methods run: r²SCAN) used 16 vCPU-minutes.", "Of these, the runs added for the analysis of the band edges (methods run: r²SCAN) used 14 vCPU-minutes.", "A calculation may also rest on runs that weren't added for it."]}}